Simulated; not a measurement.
{"formula": "Al2WO6", "space_group": "P4_2/mnm", "property": "Seebeck coefficient against doping and temperature", "of": {"carriers": "holes"}, "method": {"name": "Boltzmann equation at a constant relaxation time, on r²SCAN's bands with spin–orbit coupling", "program": "The DFT code and BoltzTraP2 26.3.1", "known_error": "In our only tests with gaps over 1 eV in r²SCAN, on three oxides and TiCoSb, whose gaps reach 2.2 eV, it fell short of all 14 measured coefficients, typically by a third. Our checks add no k-points between the lines that a note describes, so a value can occasionally be off by several times what they show, above all where many bands cross near an edge, as in a supercell."}, "notes": ["Each mass is that of one parabolic band with as many holes and the same conductivity or Seebeck coefficient.", "The values without an axis are for grains of all orientations side by side.", "While one sign of carrier conducts, the coefficient depends on how the relaxation time changes with energy, and not on its length. The second set of values has scattering in proportion to the density of states, which in doped crystals missed measurements by more, nearly always falling short, and sometimes had the wrong sign.", "The highest power factor is sought among the dopings of 10¹⁷ to 10²¹ per cm³ that give the coefficient the carriers' own sign, and leave the Fermi level within 0.5 eV of the gap.", "Doping only moves the Fermi level in the static crystal's bands, which is crude at 10²¹ per cm³. Phonon drag and polarons are left out, and whether the crystal can be so doped or so heated isn't calculated.", "The remaining notes are on the crystal's structure and ground state.", "The gap in r²SCAN is typically 20 to 30% too narrow, by our tests."], "values": {"net_doping_per_cm3": [1e+18, 1e+19, 1e+20, 1e+21], "seebeck_coefficient_microvolt_per_K": {"300 K": [561, 364, 177, 50], "600 K": [650, 452, 258, 94], "900 K": [703, 505, 309, 132]}, "seebeck_coefficient_with_scattering_by_density_of_states_microvolt_per_K": {"300 K": [517, 320, 139, 28], "600 K": [603, 405, 213, 57], "900 K": [651, 453, 258, 84]}, "seebeck_coefficient_by_axis_microvolt_per_K": {"a": {"300 K": [561, 364, 177, 50], "600 K": [650, 452, 258, 95], "900 K": [702, 504, 308, 132]}, "c": {"300 K": [null, null, 178, null], "600 K": [652, 454, 260, 94], "900 K": [704, 506, 310, 133]}}, "conductivity_over_relaxation_time_1e18_per_ohm_m_s": {"300 K": [0.017, 0.17, 1.7, 16], "600 K": [0.016, 0.16, 1.6, 15], "900 K": [0.016, 0.16, 1.5, 14]}, "conductivity_over_relaxation_time_by_axis_1e18_per_ohm_m_s": {"a": {"300 K": [0.019, 0.19, 1.9, 17], "600 K": [0.018, 0.18, 1.8, 17], "900 K": [0.017, 0.17, 1.7, 16]}, "c": {"300 K": [null, null, 1.3, 12], "600 K": [0.012, 0.12, 1.2, 12], "900 K": [0.012, 0.12, 1.2, 11]}}, "undoped_seebeck_coefficient_microvolt_per_K": {"900 K": -190}, "undoped_seebeck_coefficient_with_scattering_by_density_of_states_microvolt_per_K": {"900 K": -411}, "undoped_seebeck_coefficient_by_axis_microvolt_per_K": {"a": {"900 K": 266}, "c": {"900 K": -700}}, "undoped_conductivity_over_relaxation_time_1e18_per_ohm_m_s": {"900 K": 2.3e-05}, "undoped_conductivity_over_relaxation_time_by_axis_1e18_per_ohm_m_s": {"a": {"900 K": 1.8e-05}, "c": {"900 K": 3.3e-05}}, "undoped_carriers_of_each_sign_per_cm3": {"900 K": 620000000000000.0}, "fermi_level_below_the_valence_band_top_eV": {"300 K": [-0.1, -0.04, 0.03, 0.21], "600 K": [-0.26, -0.14, -0.01, 0.19], "900 K": [-0.44, -0.26, -0.08, 0.17]}, "conductivity_mass_in_electron_masses": {"300 K": [1.7, 1.7, 1.7, 1.8], "600 K": [1.7, 1.7, 1.7, 1.9], "900 K": [1.8, 1.8, 1.8, 2.0]}, "seebeck_mass_in_electron_masses": {"300 K": [1.7, 1.7, 1.7, 1.7], "600 K": [1.7, 1.7, 1.7, 1.7], "900 K": [1.7, 1.7, 1.7, 1.7]}, "highest_power_factor_over_relaxation_time_1e10_W_per_m_K2_s": {"300 K": 5.5, "600 K": 15, "900 K": 25}, "doping_at_that_power_factor_per_cm3": {"300 K": 2e+20, "600 K": 5e+20, "900 K": 8e+20}, "seebeck_coefficient_at_that_power_factor_microvolt_per_K": {"300 K": 136, "600 K": 142, "900 K": 145}, "gap_of_these_bands_eV": 2.0}, "structure": {"cell": {"a": 4.486, "c": 8.604}, "sites": [["Al", "4e", 0, 0, 0.3359], ["W", "2a", 0, 0, 0], ["O", "4f", 0.3048, 0.3048, 0], ["O", "8j", 0.3017, 0.3017, 0.3338]], "relaxed_in": "r²SCAN", "starting_structure": "a calculated one from the Alexandria database"}, "ground_state": {"method": "r²SCAN", "program": "dft", "energy_above_hull_meV_per_atom": 13, "magnetic_order": "none"}, "notes_on_the_results": {"notes": ["The bands have a gap of 2.00 eV, against a gap of 2.01 eV without spin–orbit coupling.", "Within 0.3 eV of their top, the valence bands have maxima at Γ (one valley).", "The sums count the calculated bands' states within 1.2 eV of the band edges, with BoltzTraP2's limit on the Fermi function's argument (fd._FD_XMAX) set to 60. For the second set, our script finds the mean squared velocity at each energy in bins of 0.005 meV, on up to eight randomly shifted k-meshes.", "BoltzTraP2 interpolated the bands from 246 k-points that symmetry leaves distinct, and misses further points near the edges by about 1 meV. The crystal's lattice planes lie up to 8.6 Å apart, so each k-point near a band edge was put on a line of 12 across the zone, at right angles to those planes. As a check, the sums were repeated with lines of half as many, and with a Fourier series that is smoother from one line to the next, each time with other random shifts. That changes the given tables of Seebeck coefficients and conductivities by 4% or less, with a coefficient's size taken as at least 86 μV/K and at most 500. Any that it changes by over 5%, or doesn't give, is null, as is an axis's coefficient wherever its conductivity is. So is any mass or power factor that rests on one, or itself changes by over 10%, or whose best doping isn't settled.", "The undoped values hang on the gap, and the coefficient above all on the assumption that electrons and holes have the same relaxation time. At 900 K they hold only for a perfect crystal, since a real one's defects can outnumber so few carriers. At 300 and 600 K so few carriers cross the gap that they aren't given."]}, "run_times": {"this_property": ["r²SCAN+SOC single point with band energies, 4 runs (18 atoms, 75 k-points): from 14 s (bands at 55 k-points) to 51 s (bands at 165 k-points) on 16 vCPUs, summing to 94 s.", "BoltzTraP2, band interpolation and Boltzmann transport, 3 runs (18 atoms, 10 bands): from 18 s to 23 s (both of those: 246 irreducible k-points) on 4 vCPUs (AMD EPYC), summing to 60 s.", "BoltzTraP2, band interpolation and search for valleys (18 atoms, 10 bands, 87 irreducible k-points): 4 s on 4 vCPUs (AMD EPYC).", "Together these used 29 vCPU-minutes."]}}